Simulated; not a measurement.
{"formula": "YAl7N8", "space_group": "Cm", "property": "point defect", "of": {"defect": "Mn on Y's site"}, "method": {"name": "r²SCAN supercell at one k-point, searched from several starting structures in PBEsol, corrected for its size, and set against HSE06's band edges", "program": "VASP 6.6.1, with our DFT code for the band edges and the permittivity, and pydefect 0.10.1 for the correction", "known_error": "Twenty-nine levels of Ti to Cu, nearly all in tetrahedral semiconductors, were 0.2 eV from measured ones on average, but both in gaps of over 3.5 eV were 0.8 too high; formation energies were 0.5 eV off for Schottky and Frenkel pairs, nearly all in halides, and a like calculation of neutral oxygen vacancies was 0.8 eV off."}, "notes": ["Charges from +4 to −2 were calculated, in a supercell of 64 atoms whose images lie 9.8 Å apart. There, at one mean-value k-point, away from Γ, VASP relaxed 37 defect structures with PBEsol, and then, with r²SCAN, the best at each charge that the defect held. A relaxation stops, often at its first step in the second functional, once it is predicted to gain under 4 meV more in the first or 8 meV in the second, and that gain is counted. One that runs out of steps may have up to 50 meV left. The size correction (after Kumagai and Oba) uses a static permittivity of 8.8 to 10.2 by axis.", "Where Mn has a partly filled d or f shell, its levels are less sure, since r²SCAN misplaces such a shell.", "Places off the site weren't searched at a charge of +4, and so small an ion may lie lower at one. Only the nearest neighbours are listed, so longer bonds may be left out. HSE06 often makes so wide a gap too narrow, by a few tenths of an eV or, in the widest, by over 2 eV, so levels may lie further from one edge or both than is given, and one just inside the true gap may be missed. The edges' error also passes into the formation energies of charged states, and of those with a shallow or localised carrier.", "The remaining notes are on the crystal's structure and ground state.", "The gap in r²SCAN is typically 20 to 30% too narrow, by our tests."], "caution": "Some of these results are doubtful; see the notes after them.", "values": {"host_band_gap_eV": 4.53, "stable_charges": [2, 1, 0, -1], "transition_levels": [{"charges": "+2/+1", "above_valence_band_eV": 1.27, "below_conduction_band_eV": 3.26}, {"charges": "+1/0", "above_valence_band_eV": 1.92, "below_conduction_band_eV": 2.61}, {"charges": "0/-1", "above_valence_band_eV": 2.55, "below_conduction_band_eV": 1.98}], "formation_energy_with_fermi_level_at_valence_band_top_eV": {"+2": -4.09, "+1": -2.82, "0": -0.89, "-1": 1.66}, "formation_energy_with_fermi_level_in_mid_gap_eV": -0.89, "growth_for_these_energies": {"favours_the_defect": "most", "chemical_potentials_from_elements_at_0_K_eV": {"Mn": -0.29, "Y": -2.89}, "in_equilibrium_with": ["the phases into which the crystal would decompose, in its place", "N₂ gas at 1000 K and 1 bar", "solid AlN from the Materials Project", "solid Mn₃N₂ from the Materials Project"]}, "unpaired_electrons": {"+2": 2, "+1": 3, "0": 4, "-1": 5}, "capture_of_a_carrier": {"charge_before": -1, "captures": "hole", "zero_phonon_line_eV": 2.55, "relaxation_energy_eV": 0.7, "mean_phonon_energy_meV": 75, "huang_rhys_factor": 9.3, "classical_barrier_to_nonradiative_capture_eV": 1.22, "emission_peak_if_radiative_eV": 1.85, "emission_width_at_300_K_eV": 0.57}}, "structure": {"cell": {"a": 10.182, "b": 6.377, "c": 7.505, "beta": 132.21}, "sites": [["Y", "2a", 0, 0, 0], ["Al", "2a", 0.0957, 0, 0.6747], ["Al", "2a", 0.5066, 0, 0.017], ["Al", "2a", 0.5782, 0, 0.6701], ["Al", "4b", 0.2526, 0.2555, 0.5069], ["Al", "4b", 0.3453, 0.2474, 0.1841], ["N", "2a", 0.219, 0, 0.0078], ["N", "2a", 0.285, 0, 0.6752], ["N", "2a", 0.7011, 0, 0.0124], ["N", "2a", 0.7467, 0, 0.6391], ["N", "4b", 0.0348, 0.2706, 0.1953], ["N", "4b", 0.4445, 0.2547, 0.5126]], "relaxed_in": "r²SCAN", "starting_structure": "an ordered model of a disordered alloy, made by putting other elements into a structure from the Materials Project or the Crystallography Open Database and relaxing it with the learned potential PET-OMat"}, "ground_state": {"method": "r²SCAN", "program": "our DFT code", "energy_above_hull_meV_per_atom": 152, "magnetic_order": "none"}, "notes_on_the_results": {"notes": ["Its formation energy is below zero at every Fermi level, so either the crystal takes up this defect in bulk, or a competing phase that would limit it isn't listed.", "Aligned by the mean electrostatic potential, HSE06's valence-band top lies 0.70 eV below r²SCAN's, and its conduction-band bottom 0.02 eV above r²SCAN's, whose gap is 3.80 eV with the supercell's settings. Unless it is said below, a deep level stays put while those edges move, so its depth changes by that edge's shift.", "At a charge of +2, with two unpaired electrons and 91% of the atoms' spin on one Mn, it has 4 N at 1.81 Å, where Y had 4 N at 2.13 to 2.19 Å. At a charge of +1, with three unpaired electrons and 92% of the atoms' spin on one Mn, it has 4 N at 1.87 to 1.92 Å, where Y had 4 N at 2.13 to 2.19 Å. At a charge of 0, with four unpaired electrons and 95% of the atoms' spin on one Mn, it has 4 N at 1.91 to 1.99 Å, where Y had 4 N at 2.13 to 2.19 Å. At a charge of −1, with five unpaired electrons and 95% of the atoms' spin on one Mn, it has 4 N at 2.05 Å, where Y had 4 N at 2.13 to 2.19 Å.", "These energies put the crystal 152 meV per atom above its competing phases of other formulas, so it is taken as level with them, which narrows the chemical potentials' range or fixes them.", "At a charge of −1 the defect can capture a hole from the valence-band top, which frees 2.55 eV. The atoms then move, by 1.1 amu^½ Å in mass-weighted distance, and give 0.70 eV to phonons, so the emission peaks at 1.85 eV. Of that relaxation, 0.23 eV is the correction for the cell's size, mostly for the ions' polarisation beyond it. The motion and its forces are only those within the cell. By the forces that set off that motion, the phonons' mean energy is 75 meV, and so the Huang–Rhys factor is 9.3. That makes the band 0.54 eV wide at half its height in the cold, and 0.57 eV at 300 K. The two states' parabolas cross 1.2 eV up, which is the classical barrier to capture without light. Any error in HSE06's gap passes into these energies. Stiff modes rule the phonons' mean energy, so the Huang–Rhys factor is a lower bound. This isn't the light of a transition within Mn's own d or f shells, which wasn't calculated. The hole is taken from its band's edge, though by this method it first traps itself in this crystal, by 0.49 eV, which would lower the zero-phonon line by as much. In our tests in GaN, this method's emission peaks were 0.15 to 0.9 eV too low.", "With the Fermi level at the valence-band top, the formation energy is −2.71 eV at a charge of +4 and 7.23 eV at −2. By these runs those charges are never stable, and in a larger cell the defect may not keep them.", "N₂ is taken as no richer than at 1000 K and 1 bar, and all else is at 0 K. Elemental Mn is taken as antiferromagnetic, body-centred cubic δ-Mn. That came out below α-Mn, the real form at room temperature, in the collinear magnetic orders that we calculated. No growth is in equilibrium with so unstable a crystal. Its own atoms' chemical potentials are on average 0.15 eV higher than those that are used, and one element's may be several times that, which would shift the formation energies, but not the levels."]}, "run_times": {"this_property": ["Our DFT code, r²SCAN single point (16 atoms, 45 k-points): 6 s on 4 vCPUs (AMD EPYC).", "Our DFT code, HSE06 single point with band energies (16 atoms, 3×3×3 k-mesh, bands at 1 k-point): 25 s on 16 vCPUs (AMD EPYC).", "Our DFT code, r²SCAN single point with band energies (16 atoms, 108 k-points, bands at 4 k-points): 12 s on 4 vCPUs (AMD EPYC).", "Our DFT code, r²SCAN DFPT Γ-point phonons, permittivity and Born charges with their ground state (16 atoms, 45 k-points, 45-point k-mesh for the density and further k-points of its own for the field's response): 26 s on 16 vCPUs (AMD EPYC).", "pydefect, finite-size charge corrections, 36 runs: 2 to 3 s each on 4 vCPUs (AMD EPYC), summing to 76 s.", "Its runs, timed or not, include those on the perfect crystal, and any on an element, but not those behind its hull of competing phases."]}}